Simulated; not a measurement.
{"formula": "ZrZn3", "space_group": "P6_3/mmc", "property": "relaxed structure and formation energy", "method": {"name": "r²SCAN", "program": "dft", "known_error": "On alloys and other crystals with few anions or none in our tests, it missed measured formation enthalpies by 0.05 eV per atom and volumes by 1.5% on average. Its competing phases and elements may have used any of our builds. Put on one zero, their energies agreed within 0.13 meV per atom in nine of ten, but about one magnetic run in fifty ended in another state."}, "notes": ["A learned potential took the relaxation's first steps, and DFT finished it. No distortion of lower symmetry was looked for, except any that an order of spins or orbitals brings, so the crystal may be unstable against one.", "The hull is built from a list of measured and predicted phases of these elements, in the same method. Most of those were relaxed by a learned potential and then loosely by DFT, which in a few left the potential's cell as it was.", "In our tests the cohesive energies of 22 transition metals missed by 0.4 eV per atom on average, and a compound carries its elements' errors in proportion.", "The states at the Fermi level are averaged over about 0.1 eV.", "The formation energy is relative to ω-Zr (lower in r²SCAN than its usual form) and hcp Zn.", "The relaxed crystal is itself among the listed phases, one from the Materials Project."], "values": {"formation_energy_eV_per_atom": -0.322, "energy_above_hull_meV_per_atom": 0, "cohesive_energy_eV_per_atom": 2.85, "band_gap_eV": 0.0, "states_at_fermi_level_per_eV_per_atom": 0.42, "unenhanced_sommerfeld_coefficient_mJ_per_K2_per_mol_of_atoms": 0.98, "density_g_per_cm3": 7.45, "volume_Å3_per_atom": 16.01, "magnetic_order": "none", "dimensions_of_bonding": 3, "is_polar": false, "nearest_neighbours_Å": {"Zn–Zn": 2.68, "Zr–Zn": 2.81}, "neighbours": {"Zr": "12 Zn (6 at 2.81 and 6 at 2.93 Å) [anticuboctahedron]", "Zn": "8 Zn (4 at 2.68, 2 at 2.74 and 2 at 3.11 Å) and 4 Zr (2 at 2.81 and 2 at 2.93 Å) [anticuboctahedron]"}, "lowest_mixture_of_other_formulas": [{"formula": "ZrZn4", "space_group": "Fm-3m", "share_of_atoms": 0.625, "formation_energy_eV_per_atom": -0.284, "structure_is_by_analogy": true}, {"formula": "ZrZn2", "space_group": "Fd-3m", "share_of_atoms": 0.375, "formation_energy_eV_per_atom": -0.374, "structure_is_from": "the Materials Project"}], "energy_above_that_mixture_meV_per_atom": -4}, "structure": {"cell": {"a": 5.856, "c": 4.314}, "sites": [["Zr", "2c", "1/3", "2/3", 0.25], ["Zn", "6h", 0.8439, 0.6878, 0.25]], "relaxed_in": "r²SCAN", "before_relaxation": {"source": "a calculated one from the Open Quantum Materials Database", "space_group": "Cmcm", "cell": {"a": 6.017, "b": 9.989, "c": 4.374}, "sites": [["Zr", "4c", 0, 0.153, 0.25], ["Zn", "4c", 0, 0.6673, 0.25], ["Zn", "8g", 0.2227, 0.4151, 0.25]]}}, "notes_on_the_results": {"notes": ["The crystal's relaxation began in space group Cmcm with 8 atoms in the primitive cell, and ended within 0.03 Å of the higher symmetry of space group P6_3/mmc.", "Another structure of this formula, one from our own calculations in space group Cmcm, is level with the crystal, and has nearly the same volume.", "No lower state came from starting with parallel or opposed spins."]}, "run_times": {"relaxation_and_ground_state": ["The learned potential PET-MAD, first guess at the structure, which DFT may not use (8 atoms): 14 s on 4 vCPUs (AMD EPYC).", "r²SCAN single point, 7 runs (8 atoms): from 7 s (256 k-points, light settings) to 17 s (252 k-points, spin-polarised, light settings) on 4 vCPUs (AMD EPYC), summing to 78 s.", "r²SCAN single point, 4 runs (16 atoms, spin-polarised, light settings): from 8 s (128 k-points) to 14 s (126 k-points) on 16 vCPUs (AMD EPYC), summing to 41 s.", "r²SCAN relaxation, 3 runs (8 atoms): from 8 s (300 k-points, 3 steps) to 14 s (720 k-points, 6 steps) on 16 vCPUs (AMD EPYC), summing to 34 s.", "r²SCAN single point with band energies (8 atoms, 336 k-points, bands at 322 k-points): 8 s on 16 vCPUs (AMD EPYC).", "Together these used 28 vCPU-minutes."]}}